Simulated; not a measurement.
{"formula": "K3CeNp3S8", "space_group": "R-3m", "property": "Bader charges", "method": {"name": "r²SCAN+rVV10, with Bader's analysis of the density", "program": "our DFT code", "known_error": "In our tests on over 100 crystals, our DFT code's and VASP's mean charges of an element differed by 0.01 e in the median, and by about 0.3 e at most, in perchlorates, where our DFT code's match a calculation with all the electrons."}, "notes": ["A Bader charge is not an oxidation state: in a salt it's usually smaller, and in an alloy it also counts how the atoms share the space.", "Our own script averages the atoms' charges, and gives any maximum of the density on a bond between two like atoms of a non-metal or metalloid to those atoms.", "Electrons between the atoms, as in an electride, count as an atom's unless the density has a maximum there.", "The values leave out spin–orbit coupling.", "The remaining notes are on the crystal's structure and ground state.", "r²SCAN leaves the 4f electron of trivalent Ce at the Fermi level, which can make an insulator a metal. A partly filled 4f shell has several states in r²SCAN, and a calculation can end in one that is up to 0.1 eV per atom above the lowest.", "A partly filled 5f shell has several states in r²SCAN, and a calculation can end in one that is up to 0.1 eV per atom above the lowest, with another gap and another ranking of the magnetic orders.", "The ground state's moments on neptunium are the spins alone, without the orbital moments that spin–orbit coupling brings. The real moments on neptunium, and their order, may be quite different, or they may vanish.", "r²SCAN+rVV10 can give a metal moments that are too large, or that the real one lacks, and can choose the wrong order."], "values": {"mean_charges_e": {"K": 0.82, "Ce": 1.9, "Np": 1.93, "S": -1.27}, "mean_basin_volumes_Å3": {"K": 21.7, "Ce": 19.4, "Np": 20.8, "S": 34.0}}, "structure": {"cell": {"a": 8.216, "c": 21.888}, "sites": [["K", "9d", 0.5, 0, 0.5], ["Ce", "3a", 0, 0, 0], ["Np", "9e", 0.5, 0, 0], ["S", "6c", 0, 0, 0.2651], ["S", "18h", 0.1658, 0.8342, 0.5993]], "relaxed_in": "r²SCAN+rVV10", "starting_structure": "a calculated one from the Alexandria database"}, "ground_state": {"method": "r²SCAN+rVV10", "program": "our DFT code", "energy_above_hull_meV_per_atom": 25, "magnetic_order": "antiferromagnetic"}, "notes_on_the_results": {"notes": ["The remaining notes are on the crystal's structure and ground state.", "The ground state's Fermi level lies about 0.2 eV below a gap of about 0.5 eV, with 2 holes between them for every 30 atoms. r²SCAN puts the filled 5f levels of neptunium too high and the empty ones too low, which can close a gap."]}, "run_times": {"this_property": ["Our DFT code, r²SCAN+rVV10 single point with Bader charges (30 atoms, 200 k-points, spin-polarised): 11 min on 16 vCPUs (Intel Xeon)."]}}